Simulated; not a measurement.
{"step": "CH3CH* → CH3C* + H*", "face": "ScSi(010)", "about": "Part of a network of reactions for the thermal atomic layer deposition of ScSi on itself. The slab was cut from the crystal at rev-vdW-DF2's lattice (a = 3.975, b = 9.870, c = 3.658 Å), and is 7.6 Å thick, with its lowest 50% of atoms held and Sc and Si outermost. In rev-vdW-DF2 it had the lowest surface energy of 26 endings of 9 low-index faces that aren't polar, each in its smallest cell, at chemical potentials midway between those of the film's equilibria with its two neighbouring solids. In rev-vdW-DF2's tests of this slab with Cl, CO and an adatom, a finer k-mesh than the energies' moved an energy of adsorption by up to 0.01 eV (0.6%), a wider cell (where the site was the same) by 0.007 eV (0.3%), and more held layers by 0.02 eV (1.1%), where the percentages are of those energies' mean size. Its low work function can bring the program's warning of density in the vacuum, but 7.5 Å more vacuum moved the energies of HN(CH₃)₂, CH₃ and Br by at most 0.001 eV (0.1% of their binding).", "method": "Plane-wave PAW DFT in our DFT code. rev-vdW-DF2 made the structures and vibrations, from starts that learned potentials proposed, and r²SCAN+rVV10, optB88-vdW and RPBE are single points on those structures. optB88-vdW is close kin to rev-vdW-DF2, so their agreement shows little, and RPBE has no dispersion, so it binds large fragments too weakly. A star marks what is adsorbed. Each fragment is alone in its cell on a clean face, where a film that grows is crowded and rough. Energies are electronic, with no zero-point energy unless they say so. The slab is Sc32Si32, with its lowest 32 atoms held, in a cell of 1.16 nm² by 25 Å, with a dipole correction. Its k-mesh is 2×2 shifted for structures and 3×3 for energies, which are extrapolated from a Gaussian smearing of 0.2 eV. Each energy had a search for lower electronic states. rev-vdW-DF2's also tested for a magnet, and the other methods have spin only where it found one. Wavenumbers are with the slab held still, so by the reduced mass the stretch of a bond to one of its atoms is too low, by up to about half where that atom is much the lighter. Reactants and products are each at their lowest found, and apart, from runs that aren't among those timed here. Atoms count as bonded within 1.22 times the sum of their covalent radii plus 0.1 Å, and hollows of different stacking aren't told apart.", "search": "The learned potential PET-MAD began 18 scans and 40 guesses with the bonds half made, and refined the lowest, which it also tried at 24 other places. Another learned potential climbed from 32 copies of the lowest tops. DFT tried 3 of the lowest paths, and a lower one may exist. Moves between sites and conformers are taken to be faster than the step. One calculator jumped between all these structures, which is the likely cause of any warning on its trajectory's energy.", "known_errors": ["Against 15 barriers of small molecules on Ru, Rh, Ir and NiAl, derived from measurements (three are those of functionals that match molecular beams, one of them RPBE), the mean absolute error was 0.41 eV (46% of the mean size) in rev-vdW-DF2, 0.50 (55%) in r²SCAN+rVV10, 0.35 (39%) in optB88-vdW and 0.16 (18%) in RPBE. On average rev-vdW-DF2 put the 7 from the gas 0.56 eV (77%) too low, the 5 splittings on the surface 0.29 eV (31%) too low and the 3 recombinations 0.28 eV (22%) too high. In rev-vdW-DF2, 29 differences between them of over 0.2 eV (0.87 on average) were 58% off, and 86% had the right sign. So rev-vdW-DF2 missed our pass mark (0.2 eV and 25%, with differences under 50% off and 85% right in sign). RPBE met it. Trends between faces are barely tested. No measured case had a halogen, a precursor or a large ligand, or was on Mo or a silicide.", "A random 162 steps were searched again on PET-MAD alone, about three times as hard and from another seed. In rev-vdW-DF2 its top was over 0.1 eV lower (about 14% of a typical barrier) in 24, and that much higher in 11. Only 10 of the lower ones were converged saddles that lead to the products, and those were at most 0.5 eV lower.", "As a test of the program alone, VASP made r²SCAN+rVV10 single points on the same structures for 1099 steps of smaller fragments without spin. Its barriers differed from our DFT code's by a mean 0.004 eV (0.6% of their mean size), and by at most 0.03."], "outcome": "The top is a saddle that was converged on DFT's forces, with a negative curvature along its mode. DFT relaxations from its two sides gave the structures before and after it. Those could stop at 0.05 eV/Å, so either may be a shelf and no true minimum.", "top_above_the_reactants_eV": {"rev-vdW-DF2": 0.82, "r²SCAN+rVV10": 0.9, "optB88-vdW": 0.83, "RPBE": 0.99, "range": "0.17 eV, 19% of their mean size (0.08 eV without RPBE)"}, "reaction_energy_eV": {"rev-vdW-DF2": -0.34, "r²SCAN+rVV10": -0.35, "optB88-vdW": -0.37, "RPBE": -0.19, "range": "0.18 eV, 58% of their mean size (0.03 eV without RPBE)", "signs": "agree"}, "rates": {"about": "By transition-state theory, at kT/h over the highest in free energy of the top and the two sides, with no tunnelling, diffusion or count of equivalent paths. Where two fragments meet, a constant is per site, and is to be multiplied by both coverages. The adsorbate's atoms vibrate harmonically on a rigid slab, with imaginary modes and those under 50 cm⁻¹ raised to that, which understates the entropy of what is loosely bound.", "°C": [200, 300, 400], "forward": {"rev-vdW-DF2_zero_point_change_to_the_top_eV": -0.13, "rev-vdW-DF2_prefactor_over_the_top_at_300_°C_per_s": "2.5e+12", "log10_rate_constant_per_s": {"rev-vdW-DF2": [5.1, 6.4, 7.3], "r²SCAN+rVV10": [4.2, 5.7, 6.7], "optB88-vdW": [4.9, 6.3, 7.2], "RPBE": [3.2, 4.8, 6.0], "range": [1.9, 1.6, 1.3], "range_without_RPBE": [0.9, 0.7, 0.6]}}, "backward": {"rev-vdW-DF2_zero_point_change_to_the_top_eV": -0.04, "rev-vdW-DF2_prefactor_over_the_top_at_300_°C_per_s": "3.2e+13", "log10_rate_constant_per_s": {"rev-vdW-DF2": [1.6, 3.7, 5.2], "r²SCAN+rVV10": [0.7, 3.0, 4.6], "optB88-vdW": [1.1, 3.3, 4.9], "RPBE": [1.3, 3.5, 5.1], "range": [0.9, 0.7, 0.6], "range_without_RPBE": [0.9, 0.7, 0.6]}}}, "in_rev-vdW-DF2": {"apart": {"CH3CH*": "C to 2 Sc and 1 Si", "CH3C*": "C to 2 Sc and 2 Si; C to 1 Sc; H to 1 Sc", "H*": "H to 2 Sc"}, "along_the_path": {"before": {"eV_against_the_top_on_the_structures_mesh": -0.77, "parting_C1–H2_Å": 1.12, "bonded": "C to 2 Sc and 1 Si"}, "top": {"eV_against_the_top_on_the_structures_mesh": 0.0, "parting_C1–H2_Å": 1.6, "bonded": "C to 3 Sc and 1 Si; H to 2 Sc; C to 1 Sc; H to 1 Sc"}, "after": {"eV_against_the_top_on_the_structures_mesh": -1.0, "parting_C1–H2_Å": 2.94, "bonded": "C to 2 Sc and 1 Si; H to 2 Sc; C to 1 Sc; H to 1 Sc"}}, "at_the_top": {"bonds_to_the_slab_Å": {"C1–Si(s)": [1.85], "C1–Sc(s)": [2.41, 2.6, 2.77], "H2–Sc(s)": [2.06, 2.2], "C3–Sc(s)": [2.72], "H4–Sc(s)": [2.19]}, "own_bonds_Å": {"C1–C3": 1.52, "C3–H4": 1.14, "C3–H5": 1.11, "C3–H6": 1.1}, "bader_charge_e": -1.85, "bader_charges_e": {"C1": -1.37, "H2": -0.39, "C3": 0.01, "H4": -0.11, "H5": 0.01, "H6": 0.0}, "work_function_eV": {"clean": 2.93, "with_it": 2.97}, "d_band_centre_of_the_bonded_atoms_when_clean_eV": 1.38, "largest_move_of_a_slab_atom_Å": 0.43, "wavenumbers_cm-1": "1040i 107 139 197 242 324 481 827 981 1004 1081 1180 1349 1395 1476 2522 2861 2925", "structure_Å": "C1 0.00 0.00 0.99; H2 1.12 -1.11 1.26; C3 -0.81 -0.24 2.25; H4 -1.87 -0.64 2.13; H5 -0.35 -1.00 2.91; H6 -0.92 0.68 2.86; Si(s) 0.07 -0.28 -0.84; Sc(s) 2.61 -0.29 0.11; Sc(s) -2.41 -0.27 0.05; Sc(s) -0.04 2.23 0.07; Sc(s) 0.38 -2.80 0.06"}}, "run_times": ["a search for a fragment's poses with the learned potential PET-MAD (70 atoms): 152 s on 16 vCPUs (AMD EPYC).", "a search for a step's saddles with the learned potential PET-MAD (70 atoms): 297 s on 16 vCPUs (AMD EPYC).", "rev-vdW-DF2 search for a saddle and its ends in our DFT code, with the learned potential PET-MAD choosing the steps (70 atoms): 880 s on 16 vCPUs (Intel Xeon).", "rev-vdW-DF2 relaxation of a slab in our DFT code (64 atoms): 66 s on 16 vCPUs (Intel Xeon).", "rev-vdW-DF2 single point on a slab in our DFT code, with a search for lower electronic states, 3 runs (64 to 70 atoms): 26 to 374 s each on 16 vCPUs (AMD EPYC, Intel Xeon).", "r²SCAN+rVV10 single point on a slab in our DFT code, with a search for lower electronic states, 2 runs (64 to 70 atoms): 99 to 111 s each on 16 vCPUs (AMD EPYC).", "optB88-vdW single point on a slab in our DFT code, with a search for lower electronic states, 2 runs (64 to 70 atoms): 34 to 43 s each on 16 vCPUs (AMD EPYC).", "RPBE single point on a slab in our DFT code, with a search for lower electronic states, 2 runs (64 to 70 atoms): 48 to 102 s each on 16 vCPUs (Intel Xeon).", "searches for saddles and their ends with a learned potential, and not DFT (70 atoms): 24 s on one shared H100.", "rev-vdW-DF2 force constants of an adsorbate by finite differences in our DFT code (70 atoms): 434 s on 16 vCPUs (AMD EPYC)."]}